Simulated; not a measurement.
{"formula": "C16H18NO3P", "space_group": "P-1", "property": "band gap", "method": {"name": "HSE06, without phonons or spin–orbit coupling, but for the values that name the coupling", "program": "dft", "known_error": "In our tests on crystals of molecules or rare-gas atoms, HSE06's gap was 2 to 4.6 eV narrower than our G₀W₀'s and 3.8 narrower than one measured band gap, though 0.3 above one edge of absorption."}, "notes": ["Coordinates of k are in the reciprocal axes of the conventional cell."], "structure": {"cell": {"a": 8.013, "b": 8.092, "c": 11.131, "alpha": 85.79, "beta": 88.2, "gamma": 77.58}, "sites": [["C", "2i", 0.0096, 0.2925, 0.4782], ["C", "2i", 0.0266, 0.5631, 0.8551], ["C", "2i", 0.0429, 0.0751, 0.3411], ["C", "2i", 0.1182, 0.1747, 0.4108], ["C", "2i", 0.1332, 0.9112, 0.6619], ["C", "2i", 0.1638, 0.4127, 0.1399], ["C", "2i", 0.167, 0.6863, 0.5262], ["C", "2i", 0.2056, 0.0313, 0.7315], ["C", "2i", 0.2377, 0.7876, 0.5963], ["C", "2i", 0.2444, 0.531, 0.1846], ["C", "2i", 0.2676, 0.272, 0.0909], ["C", "2i", 0.3081, 0.1531, 0.4126], ["C", "2i", 0.4212, 0.5136, 0.1858], ["C", "2i", 0.4442, 0.2521, 0.0872], ["C", "2i", 0.4801, 0.6285, 0.8653], ["C", "2i", 0.498, 0.3566, 0.763], ["H", "2i", 0.0651, 0.3691, 0.5349], ["H", "2i", 0.0724, 0.5762, 0.762], ["H", "2i", 0.0671, 0.6575, 0.906], ["H", "2i", 0.0898, 0.4374, 0.8922], ["H", "2i", 0.1407, 0.001, 0.9165], ["H", "2i", 0.2099, 0.1466, 0.6743], ["H", "2i", 0.2089, 0.1779, 0.0548], ["H", "2i", 0.2484, 0.5923, 0.4735], ["H", "2i", 0.3367, 0.9745, 0.7574], ["H", "2i", 0.3441, 0.2322, 0.4786], ["H", "2i", 0.3577, 0.189, 0.3241], ["H", "2i", 0.3703, 0.021, 0.4353], ["H", "2i", 0.3751, 0.7724, 0.6009], ["H", "2i", 0.3423, 0.6438, 0.8691], ["H", "2i", 0.363, 0.409, 0.7461], ["H", "2i", 0.4388, 0.687, 0.3208], ["H", "2i", 0.493, 0.7554, 0.1741], ["H", "2i", 0.4763, 0.8553, 0.9542], ["P", "2i", 0.1007, 0.8565, 0.1712], ["O", "2i", 0.1396, 0.6709, 0.2357], ["O", "2i", 0.155, 0.9566, 0.2771], ["O", "2i", 0.1956, 0.8712, 0.0569], ["N", "2i", 0.1053, 0.0793, 0.8407]], "relaxed_in": "r²SCAN+rVV10", "starting_structure": "a measured one from the Crystallography Open Database"}, "values": {"band_gap_eV": 5.12, "gap_type": "direct", "valence_top_at": "zone-boundary point k = (0.5, 0.5, 0.5)", "conduction_bottom_at": "zone-boundary point k = (0.5, 0.5, 0.5)", "least_direct_gap_eV": 5.12, "band_gap_with_spin_orbit_eV": 5.12}, "ground_state": {"method": "r²SCAN+rVV10", "program": "dft", "energy_above_hull_meV_per_atom": 158, "band_gap_eV": 4.35, "magnetic_order": "none"}, "notes_on_the_results": {"notes": ["The valence bands are as high at the zone-boundary point k = (0.5, 0, 0), to within 0.01 eV.", "Spin–orbit coupling doesn't change the gap in r²SCAN on this structure, and so is taken not to change HSE06's."]}, "run_times": {"this_property": ["HSE06 single point with band energies (78 atoms, 8 k-points, bands at 5 k-points): 49 s on 32 vCPUs (Intel Xeon).", "r²SCAN single point, 2 runs (78 atoms): 13 s (18 k-points) and 42 s (60 k-points) on 16 vCPUs (Intel Xeon).", "r²SCAN single point with band energies, 3 runs (78 atoms, 18 k-points): from 20 s (bands at 66 k-points) to 41 s (bands at 46 k-points) on 16 vCPUs, summing to 88 s.", "r²SCAN+SOC single point with band energies (78 atoms, 18 k-points, with a search for the band edges over many further k-points): 59 s on 16 vCPUs (Intel Xeon).", "Together these used 80 vCPU-minutes.", "Of these, the runs added for a study of the band edges with spin–orbit coupling (methods run: r²SCAN, r²SCAN+SOC) used 54 vCPU-minutes.", "A calculation may also rest on runs that weren't added for it."]}}